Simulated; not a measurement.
{"material": "amorphous SiO₂/largely crystalline HfO₂ with an oxide layer of 50% Ce and 50% Po", "family": "dipole layers between amorphous silica and largely crystalline hafnia", "design": {"dopant": "Ce", "codopant": "Po", "share": 50}, "added_cations_1e14_per_cm2": {"Ce": 3.63, "Po": 3.63}, "method": "Learned potentials made this structure. NEP89 quenched the two films, and PET-MAD relaxed them, and then, with every mass set to 25 u, melted the middle of the stack at 5000 K, held it at 3200 K for 4.5 ps, cooled it to 1400 K in 9 ps and then to 100 K, and relaxed it. r²SCAN at 500 eV (PAW, Γ point, dipole correction) then relaxed it for up to 12 steps, towards 0.12 eV/Å. Atoms tagged 0 stayed where the potentials put them, and those tagged 2 moved as one body. The undoped stacks' and crystalline oxides' values were calculated beforehand in the DFT code, with the same PAW files. A threshold shift is the vacuum step of a blank, which is the same stack with a layer of HfO₂, less this stack's.", "check_against_measurements": "This method missed its check: for six elements, differences between mean shifts were 0.32 V off, where 0.25 was allowed and predicting no change gives 0.44. That supports a large change's direction, and not its size. The other quantities are unchecked. No measured shift was compared for Ce. No measured shift was compared for Po.", "limits": "There is no silicon channel, gate metal or fixed charge, and the layer was put at the interface by hand. The potentials have no explicit long-range electrostatics. PET-MAD's energies favour large dipoles more than r²SCAN's do, so it probably exaggerates differences between layers. The slab's free faces can set its gap. The melt's height is fixed by an assumed volume for each oxide, which the added thickness mostly repeats.", "note": "This is one small glass. Its step scatters from glass to glass by 0.6 to 1.2 V, depending on the layer, so only the mean of many is a prediction. A state's shares are as the DFT code divides it among the atoms, and another division would give other shares.", "zero_of_the_shifts": "The blank only adds HfO₂ to HfO₂, which should shift nothing, yet its vacuum step lies 0.26 ± 0.05 V from that of the stack with no layer, for an unknown cause. So the zero of these shifts is unsure by about that much, and those from the blank were mostly more negative than the measured ones.", "threshold_shift_of_all_cells_V": {"mean": -0.741, "standard_error": 0.06, "cells": 122, "mean_from_the_stack_with_no_layer": -0.474}, "r2SCAN": {"vacuum_step_hafnia_less_silica_eV": -0.268, "slab_gap_eV": 1.595, "highest_filled_state_shares": {"O": 0.95, "Si": 0.0, "Hf": 0.04, "Po": 0.0, "Ce": 0.0}, "lowest_empty_state_shares": {"O": 0.03, "Si": 0.0, "Hf": 0.0, "Po": 0.0, "Ce": 0.97}, "threshold_shift_V": -1.428, "largest_force_left_eV_per_angstrom": 0.102, "dopants": {"Ce": {"effective_coordination_number": 4.83, "oxygen_bond_angstrom": 2.222, "share_of_its_oxygens_on_Si": 0.32, "share_of_its_oxygens_on_Hf": 0.58}, "Po": {"effective_coordination_number": 3.74, "oxygen_bond_angstrom": 2.078, "share_of_its_oxygens_on_Si": 0.27, "share_of_its_oxygens_on_Hf": 0.53}}, "Si_O_Si_bridges": 41, "oxygens_on_one_Si": 14, "O_O_bonds": 0}, "structure_from_the_learned_potentials": {"cell_angstrom": [10.5, 10.5, 30.0], "elements": "O O O O O Si Si O O O O O O O Si O O Si O O O Si Si Si Si O O Si O O O Si O Si O O O O O O O Si O O O Si O Si O O Si Si O O Si O Si O O Si Si O O O Si O Si O O Si O Si O O O O Hf Hf O Hf Hf O O O O O O O O Hf O O Hf Hf O Hf O Hf Hf O O O Hf O Hf Hf O Hf O Hf O O O O Hf O Hf Hf O Hf O Hf O Hf O O O O O O O O O O O O O O O Hf Hf Hf O O O O O O O Po O O Ce Ce O O Po O Ce Po O O Po O O O O Ce", "tags": "000100001100000111100001011101001111100100100110101111101101001110011110211212212211111222212122211111211222112122121222111211122212112221212112111111111111111111111111", "positions_angstrom": [[8.595, 2.858, 5.417], [7.49, 2.323, 7.728], [4.572, 2.184, 8.012], [2.22, 8.703, 10.576], [8.938, 7.068, 8.669], [7.246, 3.088, 6.318], [4.482, 1.883, 6.423], [7.182, 4.684, 6.601], [3.559, 4.819, 9.967], [4.719, 8.656, 10.092], [0.291, 10.341, 8.082], [3.583, 8.041, 5.965], [9.866, 8.601, 6.376], [5.073, 6.066, 6.53], [10.054, 2.414, 6.02], [3.096, 7.5, 15.74], [2.157, 2.599, 13.363], [4.675, 1.42, 9.483], [3.394, 0.503, 9.913], [5.875, 2.416, 5.738], [7.478, 7.368, 6.567], [3.532, 6.531, 6.569], [8.811, 2.454, 8.65], [3.395, 8.473, 17.049], [6.568, 6.095, 7.104], [8.666, 3.784, 9.557], [6.03, 8.078, 13.832], [5.165, 9.352, 13.377], [2.935, 6.519, 8.09], [4.548, 2.472, 10.677], [10.207, 0.818, 5.682], [3.209, 9.513, 6.553], [3.648, 8.927, 12.894], [10.065, 8.842, 11.92], [10.144, 7.191, 11.721], [2.447, 9.802, 16.924], [9.013, 1.159, 9.59], [2.65, 5.409, 5.756], [6.499, 6.269, 8.725], [5.982, 0.39, 9.607], [4.184, 0.282, 6.178], [2.167, 3.931, 6.297], [1.122, 5.709, 10.006], [8.343, 9.506, 8.194], [10.048, 2.59, 7.63], [7.648, 6.916, 9.688], [5.047, 0.092, 14.384], [9.527, 10.202, 9.092], [7.979, 5.921, 10.943], [0.786, 3.398, 5.593], [4.648, 4.072, 10.918], [2.321, 8.451, 12.18], [10.0, 9.474, 10.431], [5.931, 9.969, 12.032], [0.837, 6.085, 11.569], [2.064, 4.099, 7.931], [3.346, 9.408, 9.697], [0.969, 9.207, 12.7], [1.741, 9.798, 5.958], [7.738, 4.268, 10.822], [8.673, 8.107, 7.4], [3.147, 9.31, 8.155], [4.935, 0.624, 18.717], [10.452, 7.833, 18.901], [6.748, 3.148, 18.915], [3.262, 2.797, 5.892], [2.335, 5.307, 9.002], [7.215, 8.364, 10.321], [2.164, 4.625, 15.552], [6.038, 9.491, 10.496], [8.764, 9.125, 12.769], [0.245, 10.005, 6.492], [3.903, 2.733, 24.516], [4.468, 2.715, 20.893], [9.501, 1.063, 18.702], [1.462, 2.732, 24.577], [8.807, 0.982, 20.515], [2.611, 4.482, 24.151], [9.111, 7.981, 22.562], [8.964, 1.091, 16.686], [0.022, 6.231, 23.052], [9.152, 9.737, 24.512], [2.117, 6.821, 12.316], [9.427, 7.371, 15.096], [0.656, 1.428, 16.859], [0.288, 4.571, 18.901], [7.897, 0.527, 15.043], [9.151, 2.736, 24.515], [6.71, 2.734, 24.569], [2.61, 0.982, 24.15], [6.391, 0.984, 22.751], [0.621, 6.516, 16.994], [7.857, 4.483, 24.144], [9.431, 4.555, 20.376], [1.461, 9.73, 24.575], [0.024, 2.733, 23.046], [9.114, 0.99, 22.559], [7.289, 4.252, 15.898], [3.776, 0.821, 20.332], [7.778, 5.265, 14.236], [2.851, 4.628, 18.709], [7.092, 1.998, 19.992], [2.61, 7.98, 24.152], [5.098, 9.708, 20.88], [3.995, 4.622, 20.412], [5.272, 6.234, 23.042], [6.387, 4.484, 22.752], [7.858, 7.983, 24.144], [6.436, 2.723, 14.464], [9.328, 7.698, 17.085], [3.863, 0.984, 22.565], [10.195, 9.812, 20.938], [6.711, 6.234, 24.568], [3.904, 9.736, 24.522], [9.105, 8.124, 20.412], [3.862, 7.988, 22.565], [3.831, 7.979, 20.392], [7.86, 0.984, 24.142], [1.139, 0.983, 22.761], [0.026, 9.731, 23.046], [0.004, 6.276, 20.897], [1.333, 6.271, 19.124], [5.631, 4.374, 19.148], [5.273, 2.733, 23.043], [8.04, 6.282, 20.458], [8.836, 3.014, 16.182], [9.993, 2.707, 20.959], [1.137, 4.484, 22.765], [1.463, 6.231, 24.583], [3.906, 6.234, 24.519], [2.646, 6.312, 20.642], [6.711, 9.734, 24.57], [5.455, 7.747, 19.113], [7.718, 9.721, 20.441], [9.108, 4.49, 22.56], [3.859, 4.488, 22.562], [9.152, 6.233, 24.524], [2.262, 1.594, 19.074], [1.139, 7.978, 22.763], [6.318, 9.578, 18.988], [5.272, 9.735, 23.046], [6.791, 6.193, 18.954], [7.913, 8.063, 18.559], [6.388, 7.985, 22.753], [9.767, 1.904, 13.66], [3.653, 2.339, 16.285], [4.436, 4.435, 12.455], [7.226, 0.094, 17.476], [5.258, 4.715, 15.6], [1.017, 10.404, 18.315], [0.43, 4.819, 12.483], [4.898, 9.08, 16.992], [1.889, 3.158, 17.451], [5.36, 0.812, 16.427], [8.027, 4.168, 19.005], [8.211, 3.397, 12.065], [0.534, 2.718, 12.31], [5.165, 6.179, 20.95], [4.09, 3.623, 14.454], [1.43, 6.459, 15.153], [2.931, 7.618, 18.391], [9.877, 9.59, 16.849], [7.666, 1.548, 13.317], [7.635, 5.961, 17.095], [6.182, 4.27, 10.431], [6.502, 2.726, 17.375], [2.646, 9.62, 20.205], [7.953, 7.137, 13.554]]}, "structure_after_r2SCAN": {"cell_angstrom": [10.5, 10.5, 30.0], "elements": "O O O O O Si Si O O O O O O O Si O O Si O O O Si Si Si Si O O Si O O O Si O Si O O O O O O O Si O O O Si O Si O O Si Si O O Si O Si O O Si Si O O O Si O Si O O Si O Si O O O O Hf Hf O Hf Hf O O O O O O O O Hf O O Hf Hf O Hf O Hf Hf O O O Hf O Hf Hf O Hf O Hf O O O O Hf O Hf Hf O Hf O Hf O Hf O O O O O O O O O O O O O O O Hf Hf Hf O O O O O O O Po O O Ce Ce O O Po O Ce Po O O Po O O O O Ce", "tags": "000100001100000111100001011101001111100100100110101111101101001110011110211212212211111222212122211111211222112122121222111211122212112221212112111111111111111111111111", "positions_angstrom": [[8.595, 2.858, 5.417], [7.49, 2.323, 7.728], [4.572, 2.184, 8.012], [2.202, 8.697, 10.568], [8.938, 7.068, 8.669], [7.246, 3.088, 6.318], [4.482, 1.883, 6.423], [7.182, 4.684, 6.601], [3.55, 4.808, 9.961], [4.707, 8.643, 10.077], [0.291, 10.341, 8.082], [3.583, 8.041, 5.965], [9.866, 8.601, 6.376], [5.073, 6.066, 6.53], [10.054, 2.414, 6.02], [2.918, 7.491, 15.707], [2.012, 2.644, 13.361], [4.67, 1.418, 9.486], [3.391, 0.498, 9.918], [5.875, 2.416, 5.738], [7.478, 7.368, 6.567], [3.532, 6.531, 6.569], [8.811, 2.454, 8.65], [3.229, 8.441, 17.034], [6.568, 6.095, 7.104], [8.656, 3.789, 9.543], [5.956, 8.09, 13.855], [5.111, 9.363, 13.369], [2.935, 6.519, 8.09], [4.557, 2.47, 10.679], [10.207, 0.818, 5.682], [3.209, 9.513, 6.553], [3.61, 8.916, 12.867], [10.026, 8.839, 11.918], [10.113, 7.204, 11.665], [2.244, 9.736, 16.97], [9.014, 1.161, 9.585], [2.65, 5.409, 5.756], [6.499, 6.269, 8.725], [5.973, 0.38, 9.597], [4.184, 0.282, 6.178], [2.167, 3.931, 6.297], [1.109, 5.7, 9.99], [8.343, 9.506, 8.194], [10.048, 2.59, 7.63], [7.648, 6.913, 9.687], [4.979, 0.131, 14.333], [9.527, 10.202, 9.092], [7.976, 5.915, 10.933], [0.786, 3.398, 5.593], [4.638, 4.073, 10.926], [2.278, 8.437, 12.174], [9.998, 9.496, 10.437], [5.906, 9.95, 12.021], [0.792, 6.085, 11.547], [2.064, 4.099, 7.931], [3.333, 9.403, 9.701], [0.93, 9.189, 12.699], [1.741, 9.798, 5.958], [7.726, 4.263, 10.816], [8.673, 8.107, 7.4], [3.147, 9.31, 8.155], [4.773, 0.61, 18.706], [10.32, 7.827, 18.88], [6.57, 3.154, 18.888], [3.262, 2.797, 5.892], [2.335, 5.307, 9.002], [7.206, 8.36, 10.307], [2.059, 4.621, 15.543], [6.022, 9.48, 10.485], [8.717, 9.123, 12.748], [0.245, 10.005, 6.492], [3.727, 2.714, 24.49], [4.298, 2.694, 20.848], [9.37, 1.012, 18.714], [1.285, 2.714, 24.551], [8.629, 0.989, 20.507], [2.434, 4.463, 24.125], [8.934, 7.963, 22.536], [8.866, 1.024, 16.71], [-0.154, 6.212, 23.026], [8.975, 9.718, 24.487], [2.065, 6.808, 12.309], [9.344, 7.346, 15.08], [0.526, 1.374, 16.87], [0.094, 4.542, 18.873], [7.763, 0.486, 15.06], [8.974, 2.717, 24.489], [6.533, 2.715, 24.544], [2.433, 0.963, 24.124], [6.214, 0.966, 22.726], [0.467, 6.456, 16.979], [7.68, 4.465, 24.118], [9.247, 4.539, 20.355], [1.285, 9.711, 24.55], [-0.152, 2.715, 23.021], [8.937, 0.971, 22.533], [7.208, 4.24, 15.906], [3.615, 0.813, 20.315], [7.721, 5.242, 14.235], [2.647, 4.564, 18.709], [6.927, 2.009, 19.97], [2.434, 7.962, 24.127], [4.907, 9.688, 20.852], [3.826, 4.602, 20.391], [5.096, 6.215, 23.016], [6.21, 4.466, 22.727], [7.681, 7.964, 24.119], [6.368, 2.749, 14.466], [9.182, 7.662, 17.084], [3.686, 0.966, 22.539], [10.046, 9.801, 20.882], [6.534, 6.216, 24.542], [3.727, 9.718, 24.496], [8.952, 8.117, 20.398], [3.685, 7.969, 22.54], [3.666, 7.944, 20.365], [7.683, 0.966, 24.116], [0.962, 0.964, 22.735], [-0.151, 9.713, 23.02], [-0.167, 6.252, 20.861], [1.167, 6.216, 19.112], [5.451, 4.372, 19.119], [5.096, 2.715, 23.018], [7.869, 6.275, 20.44], [8.723, 2.971, 16.211], [9.816, 2.695, 20.927], [0.96, 4.466, 22.739], [1.287, 6.212, 24.557], [3.73, 6.215, 24.493], [2.476, 6.284, 20.629], [6.535, 9.716, 24.544], [5.301, 7.742, 19.098], [7.551, 9.714, 20.453], [8.932, 4.471, 22.534], [3.683, 4.469, 22.537], [8.975, 6.214, 24.498], [2.078, 1.533, 19.087], [0.962, 7.959, 22.738], [6.17, 9.567, 19.004], [5.096, 9.716, 23.021], [6.637, 6.193, 18.938], [7.757, 8.059, 18.565], [6.212, 7.966, 22.728], [9.659, 1.922, 13.711], [3.529, 2.311, 16.258], [4.405, 4.447, 12.451], [7.08, 0.105, 17.501], [5.186, 4.738, 15.637], [0.884, 10.329, 18.407], [0.333, 4.831, 12.449], [4.726, 9.068, 16.962], [1.707, 3.083, 17.418], [5.216, 0.788, 16.445], [7.841, 4.183, 18.969], [8.198, 3.377, 12.04], [0.39, 2.736, 12.332], [4.997, 6.164, 20.912], [3.996, 3.655, 14.478], [1.287, 6.427, 15.168], [2.793, 7.553, 18.365], [9.7, 9.543, 16.849], [7.584, 1.54, 13.382], [7.552, 5.986, 17.071], [6.168, 4.286, 10.432], [6.333, 2.73, 17.348], [2.463, 9.59, 20.117], [7.878, 7.126, 13.556]]}, "run_times": ["melt and quench of 2 cells with the learned potential PET-MAD, 64 runs (168 atoms): 2,161 to 6,933 s each on 4 vCPUs (AMD EPYC, Intel Xeon).", "r²SCAN relaxation, 127 runs (168 atoms): 713 to 6,654 s each on 16 vCPUs (AMD EPYC, Intel Xeon).", "HSE06 single point, 4 runs (168 atoms): 959 to 1,657 s each on 16 vCPUs (AMD EPYC, Intel Xeon).", "r²SCAN relaxation, with no result as it passed its time limit: 21,604 s on 16 vCPUs (Intel Xeon)."]}